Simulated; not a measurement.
{"formula": "Sc5Mg2Ni2Au", "space_group": "P4/mbm", "property": "Mössbauer parameters", "of": {"nucleus": "197Au"}, "method": {"name": "r²SCAN", "program": "dft", "known_error": "Those of linear gold(I) were 11 to 38% too small, and those of square-planar gold(III) up to 1.9 mm/s off, most of all where the measured one is near zero."}, "notes": ["Spin–orbit coupling is left out, which can move the gradients at and beside Au. In our tests it moved some heavy elements' by next to nothing, and Bi's in Bi₂Se₃ by over half.", "The line was fitted to shifts from −1.47 to +2.45 mm/s, so one outside that range may be further off."], "values": {"sites": {"Au": {"isomer_shift_mm_per_s": null, "quadrupole_splitting_mm_per_s": 1.23, "Vzz_1e21_V_per_m2": 11.6, "asymmetry": 0, "Vzz_axis": "along c"}}}, "structure": {"cell": {"a": 11.009, "c": 3.31}, "sites": [["Sc", "2c", 0, 0.5, 0.5], ["Sc", "8j", 0.0711, 0.2043, 0.5], ["Mg", "4g", 0.1741, 0.6741, 0], ["Ni", "4g", 0.3697, 0.8697, 0], ["Au", "2a", 0, 0, 0]], "relaxed_in": "r²SCAN", "starting_structure": "a calculated one from the Alexandria database"}, "ground_state": {"method": "r²SCAN", "program": "dft", "energy_above_hull_meV_per_atom": 16, "magnetic_order": "none"}, "notes_on_the_results": {"notes": ["The parameters are for atoms at rest. Velocities are for the γ ray of 77.3 keV. The splitting has the sign of eQVzz, for the ground level's tabulated quadrupole moment Q of +547 mb (Stone, IAEA, INDC(NDS)-0833, 2021).", "At Au the isomer shift comes out as +6.84 mm/s.", "By Löwdin's projections in the DFT code, Au's d orbitals hold 9.59 electrons, and dxy + dx²−y² − (dxz + dyz)/2 − dz² is −0.01, with z along the axis of Vzz. These counts move charge from anions to cations, so they compare only between sites with like neighbours, and to about 0.03 electron. A positive imbalance makes Vzz more positive, but uneven p orbitals, which aren't counted, often outweigh it.", "The isomer shift is against a source in Pt, from the density at the nucleus by a straight line that is fitted to the measured shifts of 12 sites. It misses those by nearly a fifth of their range, so the shift isn't given as a value."]}, "run_times": {"this_property": ["r²SCAN single point with electric field gradients (20 atoms, 500 k-points): 1.9 min on 4 vCPUs (Intel Xeon).", "r²SCAN single point with electric field gradients on a coarser k-mesh as a check (20 atoms, 256 k-points): 2.5 min on 4 vCPUs (Intel Xeon).", "r²SCAN single point (20 atoms, 256 k-points): 43 s on 16 vCPUs (Intel Xeon).", "Together these used 29 vCPU-minutes."]}}